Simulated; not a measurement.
{"formula": "Mg10Si3O14(OH)4", "space_group": "Pnnm", "property": "the elastic constants, and the bulk, shear and Young's moduli, in HSE06+D3", "method": {"name": "small strains in HSE06, starting from the crystal as relaxed in HSE06+D3", "program": "dft", "run_in": "HSE06+D3", "as_run": ["The DFT code strained the relaxed crystal in HSE06+D3. Its stresses are corrected for a coarse k-mesh by runs of r²SCAN+rVV10."], "in_general": "The crystal is relaxed in HSE06, with D3 dispersion if its ground state is in HSE06+D3 or has layers, chains or molecules, and strained slightly along each independent direction, in its magnetic order. Each cell's atoms are relaxed on a coarse k-mesh, and r²SCAN's change of stress on a fine one corrects for that, except in magnetic, correlated or nearly gapless insulators. The moduli are Hill's means at 0 K. The DFT code relaxes the crystal and each strained cell's atoms, and gives the stresses. Our own scripts combine them and fit the constants."}, "notes": ["The DFT code strained the relaxed crystal in HSE06+D3. Its stresses are corrected for a coarse k-mesh by runs of r²SCAN+rVV10."], "structure": {"cell": {"a": 5.048, "b": 13.844, "c": 8.639}, "sites": [["Mg", "4e", 0, 0, 0.3416], ["Mg", "4f", 0, 0.5, 0.3217], ["Mg", "4g", 0.3328, 0.1736, 0], ["Mg", "8h", 0.1573, 0.8236, 0.1759], ["H", "8h", 0.0794, 0.1906, 0.398], ["Si", "2a", 0, 0, 0], ["Si", "4g", 0.0144, 0.3763, 0], ["O", "4g", 0.0079, 0.2581, 0], ["O", "4g", 0.2951, 0.5861, 0], ["O", "4g", 0.3044, 0.9211, 0], ["O", "8h", 0.0188, 0.2471, 0.3416], ["O", "8h", 0.1455, 0.0734, 0.1456], ["O", "8h", 0.1682, 0.4137, 0.157]], "relaxed_in": "HSE06+D3", "starting_structure": "a published one from the Crystallography Open Database, whose coordinates are uncertain"}, "values": {"bulk_modulus_in_HSE06+D3_in_GPa": 161, "shear_modulus_in_HSE06+D3_in_GPa": 105, "Young's_modulus_in_HSE06+D3_in_GPa": 259}, "notes_on_the_results": {"notes": ["Elastic constants in GPa (atoms relaxed under strains of about 1%, x along a and y in the plane of a and b): C₁₁ = 299, C₁₂ = 76.1, C₁₃ = 100, C₂₂ = 326, C₂₃ = 83.1, C₃₃ = 307, C₄₄ = 98.9, C₅₅ = 105, C₆₆ = 99.4.", "A polycrystal, by Hill's mean: bulk modulus 161 GPa, shear modulus 105 GPa, Young's modulus 259 GPa, Poisson's ratio 0.23.", "Held at HSE06+D3's lattice and not its own, and with its atoms relaxed, r²SCAN+rVV10 gives a bulk modulus of 170 GPa and a shear modulus of 108 GPa."]}, "run_times": {"this_calculation": ["r²SCAN+rVV10 relaxation in a fixed cell for the elastic constants, 7 runs (70 atoms, 36 k-points): from 38 s (5 steps) to 85 s (4 steps) on 16 vCPUs, summing to 5.7 min.", "HSE06+D3 relaxation in a fixed cell for the elastic constants, 6 runs (70 atoms, 4 k-points): from 22 s (3 steps) to 39 s (4 steps) on 16 vCPUs, summing to 3.0 min.", "r²SCAN+rVV10 single point for the elastic constants, 6 runs (70 atoms, 4 k-points): 14 to 15 s each on 4 vCPUs (AMD EPYC), summing to 85 s.", "r²SCAN+rVV10 single point for the elastic constants, 6 runs (70 atoms, 36 k-points): 10 to 16 s each on 16 vCPUs (AMD EPYC), summing to 81 s.", "Together these used 2.8 vCPU-hours."]}}